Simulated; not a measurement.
{"formula": "Ba2LaAg5Se6", "space_group": "C2/m", "property": "refractive index and optical absorption", "method": {"name": "r²SCAN+rVV10 by independent particles, moved to HSE06's gap, without excitons, local fields, phonons or spin–orbit coupling", "program": "dft", "known_error": "In our tests on 54 crystals with direct gaps over 1.2 eV, it missed the refractive index measured below the gap by 3% on average, while Abbe numbers were about a quarter too high, and absorption near the edge was often only half the measured."}, "notes": ["r²SCAN+rVV10 misplaces the f levels of La, so the transitions from or to them are unreliable.", "The onsets share the error of HSE06's gap. In our tests on 80 compounds of Cu or Ag, HSE06 missed the measured gap by 0.35 eV on average, and was usually too narrow.", "The remaining notes are on the crystal's structure and ground state.", "r²SCAN+rVV10 puts Cu's and Ag's filled d levels too high, so such a compound's gap is typically 0.6 to 1.1 eV too narrow, and can close."], "values": {"refractive_index_at_long_wavelengths": 2.65, "electronic_permittivity": 7.02, "refractive_index_at_589_nm": 2.95, "refractive_index_at_589_nm_by_polarisation": {"at 34° from a": 2.91, "along b": 2.95, "at 37° from c": 2.99}, "birefringence_at_long_wavelengths": 0.089, "birefringence_at_589_nm": 0.075, "abbe_number": null, "onset_of_direct_absorption_at_1_per_μm_eV": 2.26, "onset_above_band_gap_eV": 0.3, "onset_of_direct_absorption_at_10_per_μm_eV": 2.92, "direct_absorption_at_589_nm_per_μm": 0, "efficiency_of_an_ideal_solar_cell_0.5_μm_thick_by_direct_absorption_percent": 15.1}, "structure": {"cell": {"a": 14.328, "b": 4.417, "c": 11.49, "beta": 92.95}, "sites": [["Ag", "2a", 0, 0, 0], ["Ag", "4i", 0.0253, 0, 0.2529], ["Ag", "4i", 0.3668, 0, 0.0318], ["Ba", "4i", 0.2484, 0, 0.7136], ["La", "2d", 0, 0.5, 0.5], ["Se", "4i", 0.1366, 0, 0.449], ["Se", "4i", 0.1627, 0, 0.096], ["Se", "4i", 0.4189, 0, 0.2546]], "relaxed_in": "r²SCAN+rVV10", "starting_structure": "a calculated one, made by putting other elements into a structure from the Materials Project or the Crystallography Open Database and relaxing it with the learned potential PET-OMat"}, "ground_state": {"method": "r²SCAN+rVV10", "program": "dft", "energy_above_hull_meV_per_atom": 0, "magnetic_order": "none"}, "notes_on_the_results": {"notes": ["Every transition is moved up by 0.50 eV, which makes the least direct gap 2.13 eV, as in HSE06. The band gap in HSE06 is 1.96 eV, and without phonons nothing is absorbed between the two.", "The transition across r²SCAN+rVV10's least direct gap, at Γ, is allowed: its Kane energy 2|p|²/m is 1.22 eV, as a mean over polarisations.", "Some polarisation reaches 1 per μm at 2.16 eV, and at 2.40 eV all of them do, a spread of 0.24 eV. The first polarisation lies along b and the last at 46° from a, 90° apart.", "Up to 9 eV, the mean ε₂, smoothed, has a peak of 11 at 4.6 eV.", "The mean index rises by 0.2752 from 656 to 486 nm, for an Abbe number of 7.1, which doesn't count, since the crystal absorbs at or near those wavelengths.", "Sunlight (AM1.5G) offers 15.4 mA/cm² above the band gap of 1.96 eV, of which a film 500 nm thick on a mirror, with no reflection at its front, absorbs 9.9 by direct transitions. With only the radiative loss of a perfect absorber with that gap, a film's efficiency would be 15.1%."]}, "run_times": {"this_property": ["HSE06 single point with band energies (14 atoms, 48 k-points, bands at 1 k-point): 26 s on 32 vCPUs (AMD EPYC).", "r²SCAN+rVV10 single point with independent-particle optics, 2 runs (14 atoms, 60 k-points): 55 s (1 k-point for the optics, 47 empty bands) and 13 min (88 empty bands) on 4 vCPUs (AMD EPYC).", "Together these used 71 vCPU-minutes."]}}